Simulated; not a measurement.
{"material": "amorphous Sb₄₀As₂₀Te₄₀", "nominal_atomic_percent": {"As": 20.0, "Sb": 40.0, "Te": 40.0}, "how_its_cells_were_made": "A learned potential (a NEP) cooled 6 melts of about 100 atoms (starting temperature 1200 K) at 0.7 to 2.1 K/ps, under 0.3 GPa, and another, PET-MAD, annealed them. VASP, in r²SCAN+rVV10 without spin, then relaxed each glass's atoms and volume at 0 K. The melts were cooled under a load, which was chosen to bring six trial glasses near their measured densities. So fast a quench leaves more disorder than a real glass has, and the composition may really crystallise or unmix.", "cell": "Number 6 of 6. One cell's values scatter about the glass's.", "atoms_in_the_cell": {"As": 20, "Sb": 40, "Te": 40}, "structure": {"method": "A learned potential's quench, last relaxed in r²SCAN+rVV10 by our DFT code.", "cubic_cell_side_angstrom": 14.8, "positions_angstrom": {"As": [[11.29, 5.53, 9.27], [5.35, 10.16, 8.94], [11.06, 7.54, 12.37], [1.44, 13.26, 7.3], [14.1, 13.57, 11.43], [4.56, 4.6, 14.62], [1.38, 10.38, 10.63], [0.7, 0.47, 10.25], [7.43, 10.81, 7.78], [5.74, 1.43, 7.14], [14.27, 11.71, 9.8], [0.12, 0.5, 7.88], [11.95, 5.9, 1.33], [2.89, 14.05, 5.45], [7.01, 6.31, 13.58], [3.8, 10.84, 7.16], [12.4, 5.66, 11.49], [7.67, 1.65, 8.66], [4.4, 12.78, 14.35], [14.14, 2.43, 11.09]], "Sb": [[7.19, 8.76, 14.52], [4.81, 14.05, 8.31], [10.56, 0.59, 0.85], [9.38, 9.44, 5.66], [3.35, 6.69, 1.13], [7.99, 12.17, 1.93], [6.56, 12.92, 6.36], [11.06, 3.63, 3.45], [10.39, 13.14, 3.22], [7.15, 3.0, 13.55], [3.34, 2.33, 0.71], [1.43, 1.05, 4.14], [2.15, 11.85, 3.83], [1.74, 12.93, 13.93], [3.13, 4.65, 12.32], [6.35, 13.99, 10.83], [12.34, 14.52, 7.66], [5.63, 0.66, 14.64], [1.62, 9.61, 8.05], [14.63, 6.82, 10.64], [11.9, 9.36, 8.37], [4.28, 9.05, 14.34], [4.04, 3.28, 8.12], [9.28, 3.27, 7.18], [8.88, 14.32, 7.48], [3.26, 4.74, 4.37], [12.42, 11.49, 2.01], [13.88, 6.34, 3.2], [7.07, 4.01, 3.47], [5.55, 7.68, 7.77], [5.2, 11.48, 11.94], [6.55, 6.62, 10.95], [9.82, 7.33, 2.34], [14.09, 4.04, 14.59], [2.81, 7.01, 8.39], [12.7, 7.99, 14.49], [8.96, 1.23, 12.0], [10.5, 11.91, 12.89], [9.54, 5.48, 13.31], [4.44, 8.89, 5.31]], "Te": [[10.56, 10.02, 0.38], [13.51, 14.47, 4.48], [2.73, 12.59, 10.91], [11.87, 2.49, 8.05], [8.98, 5.9, 4.67], [12.97, 4.55, 5.28], [9.22, 1.73, 4.83], [5.46, 4.92, 6.27], [12.65, 9.98, 11.04], [8.72, 3.54, 1.18], [4.34, 2.16, 3.35], [11.27, 2.12, 13.37], [6.62, 14.47, 2.74], [2.03, 7.38, 5.5], [1.1, 13.59, 1.92], [11.73, 14.2, 10.55], [0.85, 4.24, 2.14], [0.8, 10.2, 14.14], [1.67, 3.16, 6.24], [12.51, 13.45, 14.68], [14.52, 12.03, 5.65], [4.22, 0.8, 11.96], [8.9, 12.19, 9.48], [5.68, 6.57, 2.84], [9.76, 7.65, 9.04], [10.55, 12.0, 5.78], [5.65, 3.89, 10.84], [11.63, 8.78, 3.95], [0.82, 9.33, 1.97], [0.83, 2.07, 13.31], [12.83, 1.78, 2.18], [9.22, 4.4, 10.64], [7.48, 9.92, 3.66], [8.07, 10.01, 12.14], [0.69, 4.24, 9.67], [8.44, 13.76, 13.76], [3.81, 7.38, 11.49], [13.59, 7.19, 7.82], [0.69, 6.38, 13.57], [4.63, 11.13, 1.56]]}}, "density": {"method": "The volume that VASP's r²SCAN+rVV10 gave after the learned potential's quench.", "known_error": "It was about 4% under the measured density in 32 chalcogenide glasses and films.", "g_per_cm3": 5.88}, "thermal_conductivity": {"method": "Calculated by the harmonic theory of Allen and Feldman, in r²SCAN+rVV10 without spin, by our plane-wave PAW DFT code. That relaxed the cell's atoms again at its volume, to 0.003 eV/Å, and found its force constants by perturbation theory, at 300 eV and Γ. They were interpolated to 4×4×4 wavevectors, with the long-ranged forces of the Born charges. A mode's diffusivity sums its couplings to the others by the heat flux, and we gave that sum's delta function a Gaussian's standard deviation of 0.29 meV, which is four spacings of the lower half of the modes. The modes have Bose–Einstein statistics, and the structure is frozen at every temperature. Anharmonicity, the long free paths of sound waves, any electrons' heat and a film's interfaces are left out.", "known_error": "It usually reads low, and it failed its check on changes. For about 35 chalcogenide glasses and films at room temperature, it gave a median of about 0.75 of the measured value, and 0.6 to 1.15 for eight in ten. Most bulk selenides read about 0.7, as did Ge₂Sb₂Te₅, the best-measured film, while one laboratory's films and two Te-rich glasses mostly read high. It followed the changes among bulk Ge–Ga–Se glasses, but among like tellurides it did worse than assuming none. Other temperatures are unchecked, and many such glasses soften or crystallise below 600 K.", "at_300_k_w_per_m_k": 0.175, "along_x_y_and_z_at_300_k_w_per_m_k": [0.172, 0.184, 0.17], "by_temperature_w_per_m_k": {"100 K": 0.165, "150 K": 0.171, "200 K": 0.173, "250 K": 0.175, "300 K": 0.175, "400 K": 0.176, "500 K": 0.176, "600 K": 0.176}}, "dielectric_response": {"method": "Perturbation theory in r²SCAN+rVV10 by our DFT code, on one shifted k-point, with the ions' part from the harmonic modes at Γ. One soft mode can dominate that part in a cell.", "known_error": "These weren't checked against measurements, and defect levels in a quenched cell's gap can inflate them. In 99 chalcogenide cells the electronic constant was a median 6% above that of a method in VASP, and the static one 9%. In this cell, the program warned that the k-points may be too few for this response.", "electronic_dielectric_constant": 22.6, "static_dielectric_constant": 58.3, "mean_born_charges_e": {"As": -0.58, "Sb": 2.55, "Te": -2.26}}, "notes_on_the_results": {"remarks": ["3 of the 6 melts showed Bragg peaks at first, and ended amorphous only when cooled again, faster."]}, "run_times": ["r²SCAN+rVV10 relaxation, perturbation theory with a field and Allen–Feldman sums in our DFT code (100 atoms): 2,794 s on 16 vCPUs (AMD EPYC)."]}